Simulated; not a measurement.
{"formula": "C2H6N8O5", "space_group": "P-1", "property": "orbital make-up of the electronic states", "method": {"name": "r²SCAN+rVV10, with Löwdin's projections of the states", "program": "our DFT code", "known_error": "In our tests on 61 crystals, our DFT code and VASP agreed within 0.05 eV on a centre and 1 point on a share nine times in ten, but another choice of orbitals often changes a share by 10 to 60% of itself, and typically moves a centre by 0.1 eV, or by 0.3 for an early metal's d and 0.7 for a metal's p."}, "notes": ["Our DFT code projects the states on free atoms' orbitals, made orthogonal by Löwdin's method, and our own script averages over energy, so counts and shares are approximate.", "A shell's centre is the mean energy of the middle 80% of its filled states, over all its element's atoms, and its marks are the means around their 10% and 90% points. Its count includes its share of the bonds, so a formally empty shell has one too.", "What a shell has below the lowest energy that is counted, as in the 2s bands of N, O and F, is left out, so its count can be short.", "Energies are from the valence-band top, and states are counted down to −12 eV. A shell may have gaps between its marks, so its centre is a mean and needn't be a level. Weight in a distant band can pull a mark far out, and the centre too.", "The shares of the highest filled and the lowest empty state are means over any states that are degenerate with them. Those within 0.3 eV can differ, since a flatter band nearby can outweigh that state.", "The rest of the states lies in shells that aren't named, such as most elements' outer s, or in no orbital, as between the atoms.", "The remaining notes are on the crystal's structure and ground state.", "In a crystal of molecules, the gap in r²SCAN+rVV10 was typically 35 to 45% narrower than by G₀W₀ in our tests."], "structure": {"cell": {"a": 5.631, "b": 7.576, "c": 9.452, "alpha": 79.33, "beta": 88.4, "gamma": 77.42}, "sites": [["C", "2i", 0.0849, 0.2455, 0.4111], ["C", "2i", 0.1445, 0.1624, 0.5504], ["H", "2i", 0.0751, 0.7854, 0.9767], ["H", "2i", 0.1743, 0.2297, 0.3108], ["H", "2i", 0.1977, 0.3521, 0.8889], ["H", "2i", 0.297, 0.06, 0.6], ["H", "2i", 0.3313, 0.1563, -0.0012], ["H", "2i", 0.3301, 0.3623, 0.0462], ["O", "2i", 0.0159, 0.2877, 0.0712], ["O", "2i", 0.2577, 0.8979, 0.0408], ["O", "2i", 0.3717, 0.92, 0.2539], ["O", "2i", 0.4128, 0.7675, 0.706], ["O", "2i", 0.4538, 0.4944, 0.1508], ["N", "2i", 0.0427, 0.7628, 0.3709], ["N", "2i", 0.0492, 0.7949, 0.2227], ["N", "2i", 0.1311, 0.6357, 0.5814], ["N", "2i", 0.2122, 0.6369, 0.4488], ["N", "2i", 0.2335, 0.2891, 0.995], ["N", "2i", 0.2339, 0.8724, 0.1769], ["N", "2i", 0.264, 0.5152, 0.6937], ["N", "2i", 0.4105, 0.6032, 0.7484]], "relaxed_in": "r²SCAN+rVV10", "starting_structure": "a measured one from the Crystallography Open Database"}, "values": {"filled_shells": {"C 2p": {"electrons_per_atom": 2.7, "centre_eV": -4.97, "lower_mark_eV": -9.5, "upper_mark_eV": -0.9}, "H 1s": {"electrons_per_atom": 0.5, "centre_eV": -7.06, "lower_mark_eV": -9.5, "upper_mark_eV": -3.6}, "O 2p": {"electrons_per_atom": 4.5, "centre_eV": -2.85, "lower_mark_eV": -7.9, "upper_mark_eV": -0.3}, "N 2p": {"electrons_per_atom": 2.8, "centre_eV": -5.4, "lower_mark_eV": -9.8, "upper_mark_eV": -0.5}}, "shares_within_0.3_eV_of_the_valence_band_top_percent": {"O 2p": 51, "N 2p": 42, "C 2p": 3, "the rest": 3}, "shares_within_0.3_eV_of_the_conduction_band_bottom_percent": {"N 2p": 71, "O 2p": 13, "C 2p": 10, "the rest": 5}, "shares_of_the_highest_filled_state_percent": {"N 2p": 65, "O 2p": 29, "C 2p": 3, "the rest": 3}, "shares_of_the_lowest_empty_state_percent": {"N 2p": 72, "O 2p": 12, "C 2p": 9, "H 1s": 1, "the rest": 6}}, "ground_state": {"method": "r²SCAN+rVV10", "program": "our DFT code", "energy_above_hull_meV_per_atom": 690, "magnetic_order": "none"}, "notes_on_the_results": {"notes": ["The remaining notes are on the crystal's structure and ground state.", "Its volume ends 5% smaller than in the measured structure from which it began. The calculation leaves out thermal and zero-point expansion."]}, "run_times": {"this_property": ["Our DFT code, r²SCAN+rVV10 single point with density of states (42 atoms, 60 k-points, 480-point k-mesh for the density of states): 2.2 min on 16 vCPUs (Intel Xeon)."]}}